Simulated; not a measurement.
{"formula": "LiPdH", "space_group": "P4/mmm", "property": "Bader charges", "method": {"name": "r²SCAN, with Bader's analysis of the density", "program": "our DFT code", "known_error": "In our tests on over 100 crystals, our DFT code's and VASP's mean charges of an element differed by 0.01 e in the median, and by about 0.3 e at most, in perchlorates, where our DFT code's match a calculation with all the electrons."}, "notes": ["A Bader charge is not an oxidation state: in a salt it's usually smaller, and in an alloy it also counts how the atoms share the space.", "Our own script averages the atoms' charges, and gives any maximum of the density on a bond between two like atoms of a non-metal or metalloid to those atoms.", "Electrons between the atoms, as in an electride, count as an atom's unless the density has a maximum there."], "values": {"mean_charges_e": {"Li": 0.86, "Pd": -0.62, "H": -0.24}, "mean_basin_volumes_Å3": {"Li": 3.4, "Pd": 22.9, "H": 4.0}}, "structure": {"cell": {"a": 2.776, "c": 3.928}, "sites": [["Li", "1a", 0, 0, 0], ["Pd", "1d", 0.5, 0.5, 0.5], ["H", "1b", 0, 0, 0.5]], "relaxed_in": "r²SCAN", "starting_structure": "a calculated one from the Materials Project"}, "ground_state": {"method": "r²SCAN", "program": "our DFT code", "energy_above_hull_meV_per_atom": 17, "magnetic_order": "none"}, "notes_on_the_results": {"notes": ["The remaining notes are on the crystal's structure and ground state.", "The crystal lies 17 meV per atom above another structure of this formula, one from our own calculations in space group P4/mmm too but with its atoms arranged differently."]}, "run_times": {"this_property": ["Our DFT code, r²SCAN single point with Bader charges (3 atoms, 6,936 k-points): 6 s on 4 vCPUs (AMD EPYC)."]}}